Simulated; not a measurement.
{"formula": "Ca5Au2Bi", "space_group": "I4/mcm", "property": "orbital make-up of the electronic states", "method": {"name": "r²SCAN, with Löwdin's projections of the states", "program": "our DFT code", "known_error": "In our tests on 61 crystals, our DFT code and VASP agreed within 0.05 eV on a centre and 1 point on a share nine times in ten, but another choice of orbitals often changes a share by 10 to 60% of itself, and typically moves a centre by 0.1 eV, or by 0.3 for an early metal's d and 0.7 for a metal's p."}, "notes": ["Our DFT code projects the states on free atoms' orbitals, made orthogonal by Löwdin's method, and our own script averages over energy, so counts and shares are approximate.", "A shell's centre is the mean energy of the middle 80% of its filled states, over all its element's atoms, and its marks are the means around their 10% and 90% points. Its count includes its share of the bonds, so a formally empty shell has one too.", "Energies are from the Fermi level, and states are counted down to −12 eV, or −17 for Bi 6s and Bi 6p. A shell may have gaps between its marks, so its centre is a mean and needn't be a level. Weight in a distant band can pull a mark far out, and the centre too.", "Densities of states are of both spins, and are converged to about 5%, except beside narrow peaks and in dips. Those at the Fermi level are averaged over about 0.1 eV, so beside a steep edge they take in its tail.", "The rest of the states lies in shells that aren't named, such as most elements' outer s, or in no orbital, as between the atoms. Most metals' empty p shells aren't projected on, so their neighbours' counts and shares take in part of that weight.", "The empty d shell of Ca is projected on for the shares, and not for the counts.", "The d shell of Ca is wide enough to take in part of the neighbours' states, so its weight at the Fermi level can be too high.", "These states are calculated without spin–orbit coupling, which would split Au 5d and Bi 6p."], "caution": "The crystal's structure or ground state is in some doubt; see the notes after the results.", "structure": {"cell": {"a": 8.026, "c": 14.677}, "sites": [["Ca", "4c", 0, 0, 0], ["Ca", "16l", 0.1687, 0.6687, 0.1369], ["Au", "8h", 0.3726, 0.8726, 0], ["Bi", "4a", 0, 0, 0.25]], "relaxed_in": "r²SCAN", "starting_structure": "a calculated one, made by putting other elements into a structure from the Materials Project or the Crystallography Open Database and relaxing it with the learned potential PET-OMat"}, "values": {"filled_shells": {"Au 5d": {"electrons_per_atom": 9.8, "centre_eV": -4.95, "lower_mark_eV": -5.5, "upper_mark_eV": -4.4}, "Bi 6s": {"electrons_per_atom": 1.9, "centre_eV": -11.09, "lower_mark_eV": -11.1, "upper_mark_eV": -9.2}, "Bi 6p": {"electrons_per_atom": 4.9, "centre_eV": -2.6, "lower_mark_eV": -3.4, "upper_mark_eV": -1.2}}, "states_at_the_fermi_level_per_eV_per_atom": 0.5, "mean_states_per_eV_per_atom_in_ranges_from_the_fermi_level": {"−1.5 to 0 eV": 0.41, "−0.3 to 0 eV": 0.39, "0 to 0.3 eV": 0.76, "0 to 1.5 eV": 0.76}, "shares_at_the_fermi_level_percent": {"Ca 3d": 56, "Bi 6p": 3, "Au 5d": 2, "the rest": 38}, "states_at_the_fermi_level_per_eV_per_atom_of_its_element": {"Ca 3d": 0.45, "Au 5d": 0.031, "Bi 6s": 0.007, "Bi 6p": 0.14}}, "ground_state": {"method": "r²SCAN", "program": "our DFT code", "energy_above_hull_meV_per_atom": 19, "magnetic_order": "ferromagnetic"}, "notes_on_the_results": {"notes": ["Within 1.5 eV of the Fermi level the density of states, per eV and atom and averaged over about 0.1 eV, is highest (1.06) at +0.70 eV. It stays above half of that from +0.03 to +0.93 eV. Within 1.5 eV of the Fermi level it is lowest (0.079) at the lower end of that range.", "The remaining notes are on the crystal's structure and ground state.", "DFT often gives a metal weak moments that the real one lacks, so this one's may not be real."]}, "run_times": {"this_property": ["Our DFT code, r²SCAN single point with density of states, 2 runs (16 atoms, 5×5×5 k-mesh, 10×10×10 k-mesh for the density of states, spin-polarised): 99 s to 1.9 min each on 16 vCPUs (AMD EPYC).", "Of these, the runs added for the analysis of the shells (methods run: r²SCAN) used 26 vCPU-minutes.", "Of these, the runs added for the analysis of the Fermi level (methods run: r²SCAN) used 30 vCPU-minutes.", "A calculation may also rest on runs that weren't added for it."]}}